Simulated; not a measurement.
{"material": "amorphous SiO₂/largely crystalline HfO₂ with an oxide layer of 50% B and 50% Sc, at 10.9×10¹⁴ cations/cm²", "family": "thinner and thicker dipole layers between amorphous silica and largely crystalline hafnia", "design": {"dopant": "Sc", "codopant": "B", "share": 50, "cations": 12}, "added_cations_1e14_per_cm2": {"B": 5.44, "Sc": 5.44}, "method": "Learned potentials made this structure. NEP89 quenched the two films, and PET-MAD relaxed them, and then, with every mass set to 25 u, melted the middle of the stack at 5000 K, held it at 3200 K for 4.5 ps, cooled it to 1400 K in 9 ps and then to 100 K, and relaxed it. r²SCAN at 500 eV (PAW, Γ point, dipole correction) then relaxed it for up to 12 steps, towards 0.12 eV/Å. Atoms tagged 0 stayed where the potentials put them, and those tagged 2 moved as one body. The undoped stacks' and crystalline oxides' values were calculated beforehand in the DFT code, with the same PAW files. A threshold shift is the vacuum step of a blank, which is the same stack with a layer of HfO₂, less this stack's. The blank's layer has as many cations as this one. What HSE06 adds to the blank is taken from a blank with eight. No cell was tested for whether bonds still join the silica to the hafnia.", "check_against_measurements": "At this dose the method failed its check. With La, Al and Y, mean shifts from the blank were 0.37 V off, where predicting no shift gives 0.29, though the three came out in the measured order. From the stack with no layer, which wasn't the check's zero, they were 0.20 V off. The measured values were interpolated or scaled from other doses, and the other elements and quantities are unchecked at this one. No measured shift was compared for B. Measured with Sc alone, in other stacks: −0.05 V for a whole film of its oxide, with fixed charge taken out (Adachi et al., ECS Transactions 11(4), 157, 2007).", "limits": "There is no silicon channel, gate metal or fixed charge, and the layer was put at the interface by hand. The potentials have no explicit long-range electrostatics. PET-MAD's energies favour large dipoles more than r²SCAN's do, so it probably exaggerates differences between layers. The slab's free faces can set its gap. The melt's height is fixed by an assumed volume for each oxide, which the added thickness mostly repeats.", "note": "This is one small glass. Its step scatters from glass to glass by 0.6 to 1.2 V, depending on the layer, so only the mean of many is a prediction. A state's shares are as the DFT code divides it among the atoms, and another division would give other shares.", "zero_of_the_shifts": "The blank only adds HfO₂ to HfO₂, which should shift nothing, yet its vacuum step lies 0.41 ± 0.05 V from that of the stack with no layer, for an unknown cause. So the zero of these shifts is unsure by about that much, and those from the blank were mostly more negative than the measured ones. This layer's mean shift is negative from the blank and positive from the stack with no layer, so the calculation doesn't show which way it moves a threshold.", "threshold_shift_of_all_cells_V": {"mean": -0.246, "standard_error": 0.081, "cells": 127, "mean_from_the_stack_with_no_layer": 0.161}, "r2SCAN": {"vacuum_step_hafnia_less_silica_eV": -0.799, "slab_gap_eV": 4.303, "highest_filled_state_shares": {"O": 0.95, "Si": 0.0, "Hf": 0.05, "B": 0.0, "Sc": 0.0}, "lowest_empty_state_shares": {"O": 0.36, "Si": 0.0, "Hf": 0.34, "B": 0.01, "Sc": 0.28}, "threshold_shift_V": -0.558, "largest_force_left_eV_per_angstrom": 0.076, "dopants": {"B": {"effective_coordination_number": 3.27, "oxygen_bond_angstrom": 1.401, "share_of_its_oxygens_on_Si": 0.28, "share_of_its_oxygens_on_Hf": 0.56}, "Sc": {"effective_coordination_number": 4.98, "oxygen_bond_angstrom": 2.071, "share_of_its_oxygens_on_Si": 0.15, "share_of_its_oxygens_on_Hf": 0.77}}, "Si_O_Si_bridges": 41, "oxygens_on_one_Si": 14, "O_O_bonds": 0}, "structure_from_the_learned_potentials": {"cell_angstrom": [10.5, 10.5, 30.0], "elements": "O Si O Si O O O Si Si Si Si O O O O O O O Si O O O O O O O O Si Si O O O Si Si Si Si O O O O O Si O Si Si O O Si O O O Si Si Si O O Si O O O O O O O O O O Si Si O O Si O O O O Hf O Hf O Hf O O O O O O O Hf O O O O Hf O Hf Hf Hf Hf Hf O O O O O O O O Hf Hf O O O O O O O O Hf Hf O O Hf O Hf O O Hf O Hf O Hf O O Hf O Hf O Hf Hf O Hf O O O O O O O O B O Sc B O O B Sc O B B Sc O B Sc O O O O O O Sc Sc O", "tags": "111000110111011110001100110111010010110011110001111000000001000001000001122112111111121221121221221122221211112111222112122222222112112122121122111111111111111111111111111111", "positions_angstrom": [[8.375, 5.282, 12.548], [4.018, 2.904, 12.013], [6.138, 2.878, 9.354], [8.991, 2.382, 6.538], [5.299, 9.043, 7.437], [9.316, 6.219, 5.452], [1.22, 1.68, 12.491], [7.641, 10.22, 13.292], [4.609, 7.704, 8.02], [1.979, 4.964, 11.398], [7.597, 6.363, 18.606], [1.884, 0.025, 10.54], [9.418, 9.768, 7.8], [8.306, 9.173, 12.198], [7.04, 5.292, 9.876], [2.6, 6.476, 11.188], [4.445, 5.032, 9.721], [3.86, 3.095, 8.325], [1.38, 1.75, 6.897], [6.755, 5.609, 5.444], [3.003, 4.142, 12.324], [4.494, 7.742, 9.652], [10.026, 8.776, 5.451], [5.055, 3.831, 6.186], [6.289, 3.207, 18.719], [8.276, 1.861, 10.465], [8.08, 2.36, 7.892], [4.119, 7.006, 11.022], [9.664, 5.735, 11.744], [10.082, 7.229, 12.169], [10.437, 7.407, 7.65], [6.204, 5.577, 18.334], [5.292, 5.45, 6.118], [2.692, 6.386, 6.469], [2.753, 1.026, 9.634], [8.342, 5.941, 9.078], [4.366, 7.984, 12.442], [9.562, 5.643, 10.1], [0.071, 2.704, 6.81], [8.96, 0.892, 5.834], [1.931, 4.313, 9.91], [1.575, 0.162, 12.131], [4.543, 5.95, 16.096], [9.791, 8.742, 11.721], [9.948, 10.167, 6.301], [8.339, 5.241, 7.637], [8.464, 3.611, 5.619], [7.293, 1.76, 9.15], [6.226, 9.636, 13.787], [0.325, 9.706, 12.462], [5.484, 3.552, 11.652], [4.161, 2.634, 6.803], [5.199, 0.071, 7.952], [8.218, 5.172, 6.018], [0.951, 0.298, 6.299], [2.693, 2.35, 6.132], [10.4, 7.28, 6.019], [2.547, 5.174, 7.562], [3.906, 0.121, 8.93], [10.103, 8.805, 10.114], [8.208, 7.57, 8.919], [5.4, 6.366, 7.485], [3.919, 6.022, 5.435], [6.625, 0.3, 8.66], [1.715, 1.569, 8.46], [3.48, 2.039, 10.736], [4.995, 1.237, 6.826], [9.597, 8.398, 8.649], [3.162, 4.442, 8.89], [3.12, 7.67, 7.363], [1.366, 6.71, 5.617], [5.862, 4.238, 10.192], [3.48, 6.05, 19.071], [1.803, 9.73, 24.561], [1.804, 6.232, 24.565], [8.551, 5.735, 17.42], [1.426, 2.484, 19.025], [1.801, 2.729, 24.561], [4.323, 9.488, 14.048], [0.158, 6.292, 20.96], [1.158, 9.683, 19.194], [2.243, 8.931, 17.659], [3.348, 3.105, 19.576], [5.351, 6.195, 20.884], [10.452, 8.004, 18.932], [4.208, 4.482, 22.552], [2.345, 2.399, 15.031], [9.457, 4.488, 22.55], [2.953, 7.981, 24.137], [5.153, 9.725, 20.787], [10.398, 0.881, 18.892], [9.461, 7.98, 22.552], [4.853, 0.555, 18.479], [2.95, 0.98, 24.134], [6.728, 0.983, 22.748], [3.394, 7.196, 17.176], [0.367, 9.73, 23.032], [5.618, 6.232, 23.036], [4.262, 7.87, 20.337], [7.3, 3.932, 17.09], [9.454, 0.986, 22.549], [1.483, 4.482, 22.747], [9.494, 9.734, 24.5], [9.492, 2.734, 24.501], [2.4, 0.705, 19.919], [9.496, 6.232, 24.507], [4.805, 8.352, 18.42], [0.048, 9.708, 20.946], [9.176, 7.973, 20.443], [10.461, 4.742, 16.92], [6.732, 4.483, 22.746], [1.509, 6.233, 17.179], [9.078, 3.249, 17.52], [5.576, 6.811, 14.152], [4.204, 0.981, 22.551], [7.055, 6.231, 24.564], [4.245, 9.733, 24.509], [2.083, 1.159, 17.266], [4.871, 4.601, 19.702], [8.199, 0.982, 24.133], [2.345, 8.186, 20.171], [4.245, 6.229, 24.505], [8.204, 7.981, 24.136], [1.488, 7.981, 22.745], [2.95, 4.479, 24.135], [7.051, 2.734, 24.562], [6.735, 7.98, 22.747], [5.614, 2.733, 23.035], [7.054, 9.73, 24.562], [6.61, 9.833, 18.838], [8.121, 2.994, 20.405], [5.616, 9.731, 23.036], [5.613, 2.815, 20.86], [8.108, 9.684, 20.399], [0.365, 2.732, 23.032], [9.884, 4.291, 14.99], [8.202, 4.482, 24.135], [1.479, 0.981, 22.745], [9.09, 1.021, 20.465], [0.367, 6.233, 23.036], [0.218, 2.619, 20.825], [4.286, 1.166, 20.288], [4.21, 7.987, 22.554], [4.241, 2.731, 24.504], [1.3, 3.248, 17.042], [0.234, 1.584, 15.629], [2.832, 10.149, 12.988], [8.607, 0.105, 14.499], [7.239, 1.032, 12.39], [0.533, 4.861, 12.103], [8.189, 1.853, 11.858], [6.66, 5.083, 15.365], [0.311, 2.625, 13.865], [1.477, 2.011, 16.251], [7.61, 0.02, 17.373], [4.152, 2.131, 13.422], [5.212, 6.923, 12.887], [9.593, 4.438, 20.514], [7.566, 7.951, 18.76], [5.583, 5.909, 15.238], [3.472, 1.776, 14.568], [8.068, 4.052, 14.027], [8.289, 6.015, 20.05], [6.841, 2.546, 19.919], [3.593, 10.319, 17.081], [7.448, 2.655, 15.555], [3.901, 8.626, 15.758], [4.013, 0.7, 15.247], [8.965, 2.609, 12.732], [0.54, 4.522, 19.031], [7.019, 1.148, 19.827], [1.344, 6.464, 19.326], [8.708, 1.138, 16.153], [5.312, 6.12, 11.791]]}, "structure_after_r2SCAN": {"cell_angstrom": [10.5, 10.5, 30.0], "elements": "O Si O Si O O O Si Si Si Si O O O O O O O Si O O O O O O O O Si Si O O O Si Si Si Si O O O O O Si O Si Si O O Si O O O Si Si Si O O Si O O O O O O O O O O Si Si O O Si O O O O Hf O Hf O Hf O O O O O O O Hf O O O O Hf O Hf Hf Hf Hf Hf O O O O O O O O Hf Hf O O O O O O O O Hf Hf O O Hf O Hf O O Hf O Hf O Hf O O Hf O Hf O Hf Hf O Hf O O O O O O O O B O Sc B O O B Sc O B B Sc O B Sc O O O O O O Sc Sc O", "tags": "111000110111011110001100110111010010110011110001111000000001000001000001122112111111121221121221221122221211112111222112122222222112112122121122111111111111111111111111111111", "positions_angstrom": [[8.341, 5.168, 12.443], [4.022, 2.85, 11.981], [6.149, 2.886, 9.352], [8.991, 2.382, 6.538], [5.299, 9.043, 7.437], [9.316, 6.219, 5.452], [1.183, 1.639, 12.32], [7.602, 10.099, 13.183], [4.609, 7.704, 8.02], [1.967, 4.894, 11.386], [7.401, 6.18, 18.343], [1.862, -0.056, 10.46], [9.418, 9.768, 7.8], [8.285, 9.085, 12.074], [7.034, 5.298, 9.857], [2.588, 6.404, 11.172], [4.437, 5.038, 9.729], [3.86, 3.095, 8.325], [1.38, 1.75, 6.897], [6.755, 5.609, 5.444], [2.992, 4.072, 12.312], [4.484, 7.719, 9.644], [10.026, 8.776, 5.451], [5.055, 3.831, 6.186], [6.091, 2.988, 18.473], [8.293, 1.794, 10.412], [8.08, 2.36, 7.892], [4.114, 6.91, 10.974], [9.649, 5.668, 11.714], [10.06, 7.154, 12.177], [10.437, 7.407, 7.65], [6.022, 5.374, 18.079], [5.292, 5.45, 6.118], [2.692, 6.386, 6.469], [2.734, 0.994, 9.619], [8.342, 5.941, 9.078], [4.338, 7.893, 12.384], [9.579, 5.617, 10.068], [0.071, 2.704, 6.81], [8.96, 0.892, 5.834], [1.927, 4.259, 9.895], [1.535, 0.108, 12.042], [4.373, 5.77, 15.835], [9.794, 8.664, 11.696], [9.948, 10.167, 6.301], [8.339, 5.241, 7.637], [8.464, 3.611, 5.619], [7.286, 1.752, 9.131], [6.186, 9.502, 13.644], [0.308, 9.646, 12.438], [5.485, 3.525, 11.642], [4.161, 2.634, 6.803], [5.199, 0.071, 7.952], [8.218, 5.172, 6.018], [0.951, 0.298, 6.299], [2.693, 2.35, 6.132], [10.4, 7.28, 6.019], [2.547, 5.174, 7.562], [3.906, 0.121, 8.93], [10.156, 8.731, 10.104], [8.208, 7.57, 8.919], [5.4, 6.366, 7.485], [3.919, 6.022, 5.435], [6.625, 0.3, 8.66], [1.715, 1.569, 8.46], [3.474, 2.002, 10.708], [4.995, 1.237, 6.826], [9.597, 8.398, 8.649], [3.162, 4.442, 8.89], [3.12, 7.67, 7.363], [1.366, 6.71, 5.617], [5.87, 4.24, 10.197], [3.296, 5.873, 18.809], [1.591, 9.541, 24.294], [1.592, 6.044, 24.298], [8.392, 5.521, 17.199], [1.253, 2.298, 18.782], [1.589, 2.541, 24.294], [4.282, 9.425, 13.923], [-0.044, 6.111, 20.695], [0.952, 9.496, 18.925], [2.044, 8.735, 17.404], [3.153, 2.915, 19.345], [5.156, 6.007, 20.618], [10.261, 7.809, 18.671], [3.996, 4.294, 22.284], [2.311, 2.27, 14.879], [9.246, 4.299, 22.283], [2.742, 7.792, 23.869], [4.961, 9.526, 20.536], [10.194, 0.683, 18.599], [9.249, 7.791, 22.285], [4.692, 0.368, 18.257], [2.738, 0.792, 23.866], [6.517, 0.794, 22.481], [3.217, 7.01, 16.919], [0.156, 9.542, 22.764], [5.407, 6.043, 22.768], [4.068, 7.691, 20.084], [7.156, 3.706, 16.9], [9.242, 0.798, 22.282], [1.271, 4.294, 22.48], [9.282, 9.546, 24.232], [9.28, 2.546, 24.234], [2.216, 0.5, 19.655], [9.284, 6.043, 24.24], [4.6, 8.185, 18.156], [-0.15, 9.527, 20.673], [8.984, 7.778, 20.183], [10.321, 4.597, 16.728], [6.521, 4.295, 22.478], [1.333, 6.058, 16.933], [8.941, 3.037, 17.335], [5.626, 6.737, 14.078], [3.992, 0.793, 22.284], [6.843, 6.043, 24.297], [4.033, 9.544, 24.242], [1.951, 1.007, 17.062], [4.671, 4.412, 19.455], [7.988, 0.794, 23.866], [2.156, 8.007, 19.915], [4.033, 6.041, 24.237], [7.992, 7.792, 23.868], [1.276, 7.793, 22.478], [2.738, 4.291, 23.868], [6.84, 2.545, 24.295], [6.523, 7.792, 22.48], [5.403, 2.544, 22.768], [6.842, 9.542, 24.295], [6.445, 9.659, 18.593], [7.922, 2.809, 20.148], [5.404, 9.542, 22.769], [5.419, 2.642, 20.61], [7.918, 9.483, 20.138], [0.153, 2.544, 22.765], [9.77, 4.167, 14.812], [7.99, 4.294, 23.868], [1.267, 0.793, 22.477], [8.891, 0.834, 20.198], [0.155, 6.044, 22.768], [0.013, 2.424, 20.553], [4.093, 0.975, 20.048], [3.998, 7.799, 22.287], [4.03, 2.543, 24.236], [1.175, 3.105, 16.825], [0.173, 1.461, 15.385], [2.815, 10.121, 12.873], [8.56, -0.063, 14.396], [7.211, 0.928, 12.298], [0.517, 4.789, 12.083], [8.178, 1.741, 11.788], [6.509, 4.86, 15.193], [0.289, 2.59, 13.709], [1.393, 1.876, 16.043], [7.498, -0.097, 17.197], [4.184, 2.046, 13.362], [5.226, 6.868, 12.83], [9.39, 4.249, 20.248], [7.372, 7.767, 18.46], [5.486, 5.751, 15.074], [3.462, 1.664, 14.473], [7.965, 3.894, 13.888], [8.083, 5.839, 19.793], [6.634, 2.353, 19.687], [3.423, 10.118, 16.906], [7.384, 2.469, 15.352], [3.752, 8.47, 15.53], [4.001, 0.596, 15.16], [8.944, 2.487, 12.658], [0.368, 4.353, 18.804], [6.808, 0.951, 19.631], [1.17, 6.298, 19.089], [8.679, 1.003, 16.032], [5.341, 6.066, 11.734]]}, "run_times": ["melt and quench of 2 cells with the learned potential PET-MAD, 64 runs (174 atoms): 3,039 to 5,379 s each on 4 vCPUs (AMD EPYC).", "r²SCAN relaxation, 127 runs (174 atoms): 98 to 826 s each on 16 vCPUs (AMD EPYC, Intel Xeon).", "HSE06 single point, 4 runs (174 atoms): 584 to 919 s each on 16 vCPUs (AMD EPYC, Intel Xeon)."]}